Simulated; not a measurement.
{"material": "amorphous Al₇₁Ca₂₉ oxynitride with 35% N", "family": "silicate glasses and oxynitrides", "design": {"base": "Al", "second": "Ca", "second_percent": 29, "third": null, "third_percent": 0, "fourth": null, "fourth_percent": 0, "nitrogen": 35}, "nominal_atomic_percent": {"Al": 32.97, "Ca": 13.47, "N": 18.75, "O": 34.81}, "method": "One cell of this glass, which learned potentials quenched from the melt and DFT then relaxed. One cell's values scatter about the glass's. Springs kept the hot anions from pairing. So fast a quench leaves more disorder than a real glass has, and the composition may really crystallise or unmix. VASP then calculated the cells in r²SCAN+rVV10 at one k-point, without spin. A cell counts as relaxed if no force is over 0.15 eV/Å. A learned potential proposes how the ions follow a strain or a field, and directions in which it slides are pinned. That can leave one cell's modulus a fifth too high. The moduli are Voigt's averages, an upper bound. Neighbours are counted within 1.32 times the cation's usual distance to its three nearest anions, and their means are over the cations. The mean bond length averages each kind of bond's median. The formation energy is from the elements' crystals and molecules, whose runs had their own cutoff and k-meshes, with no correction. The electrons' responses are plain r²SCAN's. The spectrum is of independent electrons on a finer mesh, with the empty bands raised by HSE06's shift. Tauc's line is fitted where α is 30,000 to 200,000 per cm, and no gap is given where it ends well below the cells' lowest transitions. The index is at 633 nm, from ε∞ in a finite field, with that spectrum's dispersion.", "check_against_measurements": {"summary": "Against measurements on dense films and bulk glasses of oxides and oxynitrides, this method's mean error, and its root-mean-square error in a change, were: density 1% low and 5% (45 cases); Young's modulus 18% low and 21% (29 cases); index 1% high and 3% (34 cases); dielectric constant κ 3% low and 37% (76 cases); Tauc gap 13% low and 23% (31 cases, and 1 with no value). Over amorphous materials of all sorts, they were 1% high and 2% for 50 bond lengths, and 1% high and 13% for 53 coordination numbers. No formation energy or thermal conductivity was compared.", "properties": {"density": {"bar": "met", "least_change_taken_as_resolved": "12%"}, "Young's modulus": {"bar": "missed, with an error in a change of 21% (23% among films), against a bar of 11% and 64% for predicting no change", "least_change_taken_as_resolved": "26%"}, "refractive index": {"bar": "missed, with an error in a change of 4.1% among films, against a bar of 3.5% and 19% for predicting no change", "least_change_taken_as_resolved": "7%"}, "dielectric constant κ": {"bar": "missed, with an error in a change of 37% (45% among films), against a bar of 15% and 90% for predicting no change", "least_change_taken_as_resolved": "45%"}, "Tauc gap": {"bar": "missed, with an error in a change of 23%, against a bar of 9% and 39% for predicting no change", "least_change_taken_as_resolved": "26%"}, "mean bond length": {"bar": "missed, with an error in a change of 2.7% among films, against a bar of 2% and 22% for predicting no change", "least_change_taken_as_resolved": "4%"}, "mean coordination number": {"bar": "missed, with an error in a change of 13% (15% among films), against a bar of 10% and 69% for predicting no change", "least_change_taken_as_resolved": "17%"}}}, "atoms_in_the_cell": {"Al": 32, "Ca": 13, "N": 18, "O": 34}, "density_g_per_cm3": 2.973, "youngs_modulus_gpa": 116.82, "mean_coordination": 4.578, "mean_bond_length_angstrom": 2.048, "formation_energy_ev_per_atom": -2.541, "static_dielectric_constant": 10.815, "refractive_index": 1.845, "tauc_gap_ev": 4.214, "bulk_modulus_gpa": 100.265, "shear_modulus_gpa": 44.731, "electronic_dielectric_constant": 3.309, "hse06_gap_between_levels_at_gamma_ev": 3.65, "failures": [], "structure_from_the_learned_potential": {"cubic_cell_side_angstrom": 10.689, "positions_angstrom": {"Al": [[0.096, 8.739, 6.191], [6.311, 4.831, 2.006], [3.246, 7.975, 5.074], [10.037, 1.902, 0.028], [0.548, 3.137, 2.79], [0.23, 3.1, 6.226], [3.504, 1.21, 7.168], [8.355, 2.561, 1.83], [2.622, 9.709, 7.719], [9.322, 0.435, 2.71], [1.668, 7.136, 7.557], [6.004, 2.657, 6.347], [4.269, 9.508, 2.239], [7.335, 7.805, 8.317], [8.572, 4.183, 4.416], [9.826, 8.853, 3.59], [6.241, 2.554, 3.17], [5.497, 9.486, 6.64], [7.961, 4.353, 10.122], [9.113, 6.891, 5.84], [2.156, 2.242, 9.597], [3.621, 2.247, 1.934], [3.105, 4.182, 7.345], [2.623, 7.766, 10.491], [8.508, 2.834, 7.271], [4.723, 0.685, 4.521], [0.105, 0.615, 8.086], [4.741, 6.708, 7.284], [9.755, 5.663, 8.315], [7.143, 5.035, 7.1], [7.144, 10.202, 1.703], [2.886, 2.549, 4.808]], "Ca": [[1.171, 5.04, 10.431], [2.324, 6.919, 2.358], [7.646, 0.06, 9.076], [1.849, 0.024, 3.753], [4.458, 4.134, 10.427], [5.909, 7.483, 0.319], [9.83, 6.5, 1.724], [4.732, 5.126, 4.436], [6.639, 8.062, 4.139], [4.387, 0.12, 10.083], [0.807, 5.568, 4.583], [8.298, 0.068, 5.828], [10.251, 8.712, 9.892]], "N": [[7.685, 3.894, 2.831], [1.968, 0.827, 8.29], [7.474, 1.138, 2.678], [8.249, 6.466, 7.404], [1.971, 8.682, 6.272], [3.13, 0.839, 5.42], [5.182, 2.483, 4.688], [2.001, 3.646, 5.988], [8.807, 9.407, 2.132], [4.896, 7.877, 5.902], [5.04, 3.49, 2.069], [9.114, 8.605, 5.265], [7.567, 3.72, 5.875], [10.1, 1.91, 1.889], [2.205, 2.463, 3.129], [4.363, 10.365, 7.755], [3.389, 1.997, 0.175], [9.924, 1.678, 6.897]], "O": [[6.65, 5.164, 0.289], [5.911, 6.284, 2.863], [8.981, 5.882, 4.437], [9.392, 5.333, 10.072], [7.114, 1.57, 7.286], [1.026, 7.545, 0.548], [5.984, 10.297, 5.086], [3.245, 8.848, 3.487], [2.661, 3.876, 8.99], [4.255, 0.551, 2.719], [10.45, 9.588, 7.693], [7.515, 3.946, 8.486], [4.416, 2.775, 7.33], [5.932, 9.027, 2.266], [0.336, 7.624, 3.295], [2.387, 8.356, 8.857], [10.282, 3.44, 4.452], [0.16, 6.882, 6.349], [6.442, 10.575, 0.154], [2.892, 6.347, 4.428], [7.106, 9.29, 7.386], [8.38, 2.736, 0.06], [0.608, 4.828, 2.178], [5.427, 5.161, 6.741], [3.397, 6.235, 0.219], [0.577, 2.855, 10.06], [3.653, 8.964, 0.678], [5.693, 7.169, 8.693], [0.543, 6.496, 8.754], [9.905, 0.471, 9.71], [3.079, 6.028, 7.422], [8.046, 8.282, 9.823], [10.356, 10.574, 4.023], [9.974, 4.238, 7.276]]}}, "structure_relaxed_by_dft": {"cubic_cell_side_angstrom": 10.679, "positions_angstrom": {"Al": [[0.103, 8.737, 6.174], [6.307, 4.826, 2.002], [3.248, 7.964, 5.074], [10.033, 1.906, 0.023], [0.545, 3.146, 2.786], [0.235, 3.102, 6.216], [3.501, 1.194, 7.161], [8.357, 2.557, 1.834], [2.614, 9.695, 7.716], [9.316, 0.43, 2.7], [1.654, 7.129, 7.547], [5.992, 2.649, 6.339], [4.278, 9.501, 2.247], [7.332, 7.796, 8.317], [8.557, 4.186, 4.414], [9.822, 8.843, 3.588], [6.233, 2.543, 3.157], [5.498, 9.471, 6.637], [7.949, 4.346, 10.117], [9.101, 6.89, 5.832], [2.152, 2.245, 9.575], [3.621, 2.247, 1.932], [3.122, 4.181, 7.34], [2.615, 7.754, 10.482], [8.504, 2.831, 7.258], [4.714, 0.679, 4.519], [0.103, 0.619, 8.076], [4.727, 6.7, 7.292], [9.744, 5.652, 8.307], [7.125, 5.025, 7.101], [7.14, 10.183, 1.704], [2.892, 2.551, 4.808]], "Ca": [[1.172, 5.039, 10.424], [2.321, 6.933, 2.358], [7.629, 0.071, 9.069], [1.854, 0.051, 3.706], [4.447, 4.145, 10.425], [5.932, 7.496, 0.322], [9.828, 6.531, 1.696], [4.728, 5.121, 4.43], [6.654, 8.043, 4.137], [4.358, 0.099, 10.078], [0.805, 5.574, 4.565], [8.292, 0.061, 5.827], [10.247, 8.706, 9.868]], "N": [[7.673, 3.883, 2.832], [1.967, 0.819, 8.285], [7.478, 1.131, 2.668], [8.237, 6.458, 7.399], [1.974, 8.656, 6.278], [3.114, 0.832, 5.407], [5.17, 2.481, 4.678], [2.004, 3.648, 5.985], [8.802, 9.387, 2.13], [4.904, 7.86, 5.899], [5.043, 3.482, 2.06], [9.105, 8.604, 5.259], [7.545, 3.717, 5.869], [10.102, 1.906, 1.885], [2.208, 2.48, 3.125], [4.358, 10.34, 7.752], [3.371, 1.986, 0.179], [9.916, 1.673, 6.874]], "O": [[6.648, 5.173, 0.292], [5.909, 6.275, 2.87], [8.94, 5.892, 4.423], [9.382, 5.325, 10.065], [7.112, 1.566, 7.274], [1.014, 7.543, 0.551], [5.978, 10.287, 5.088], [3.254, 8.848, 3.498], [2.669, 3.875, 8.983], [4.253, 0.555, 2.713], [10.439, 9.583, 7.676], [7.511, 3.938, 8.48], [4.409, 2.756, 7.318], [5.935, 9.007, 2.273], [0.347, 7.618, 3.304], [2.366, 8.353, 8.86], [10.27, 3.451, 4.447], [0.155, 6.872, 6.34], [6.42, 10.538, 0.153], [2.894, 6.34, 4.418], [7.106, 9.282, 7.386], [8.375, 2.733, 0.064], [0.591, 4.834, 2.167], [5.401, 5.142, 6.76], [3.38, 6.218, 0.222], [0.573, 2.861, 10.028], [3.643, 8.941, 0.696], [5.686, 7.171, 8.692], [0.537, 6.49, 8.748], [9.897, 0.472, 9.698], [3.068, 6.028, 7.421], [8.044, 8.257, 9.828], [10.358, 10.56, 4.008], [9.962, 4.23, 7.267]]}}, "run_times": ["melt and quench on the learned potential PET-MAD-S 1.6 (with VASP's single points, to correct its pressure), 6 runs (97 to 101 atoms): 5,678 to 6,936 s each on 4 vCPUs (AMD EPYC, Intel Xeon).", "r²SCAN+rVV10 relaxation in VASP, 6 runs (97 to 101 atoms): 196 to 519 s each on 16 vCPUs (AMD EPYC, Intel Xeon).", "r²SCAN response to a field in VASP, 4 runs (97 to 101 atoms): 608 to 1,470 s each on 16 vCPUs (AMD EPYC, Intel Xeon).", "r²SCAN+rVV10 force constants in VASP, 4 runs (97 to 101 atoms): 437 to 808 s each on 16 vCPUs (AMD EPYC, Intel Xeon).", "r²SCAN+rVV10 elastic constants in VASP, 6 runs (97 to 101 atoms): 701 to 1,250 s each on 16 vCPUs (AMD EPYC, Intel Xeon).", "HSE06 levels in VASP, 4 runs (97 to 101 atoms): 143 to 162 s each on 16 vCPUs (AMD EPYC).", "r²SCAN optical spectrum in VASP, 4 runs (97 to 101 atoms): 388 to 668 s each on 16 vCPUs (AMD EPYC, Intel Xeon)."]}